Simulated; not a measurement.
{"formula": "C6H14ClNO6", "space_group": "P2_1", "property": "relaxed structure and formation energy", "method": {"name": "r²SCAN+rVV10", "program": "dft", "known_error": "On molecular and organic crystals with hydrogen in our tests, none with a Hubbard U, it put 14 formation energies 0.1 eV per atom below their measured enthalpies, and made volumes 5% too small, on average. Its competing phases and elements may have used any of our builds. Put on one zero, their energies agreed within 0.13 meV per atom in nine of ten, but about one magnetic run in fifty ended in another state."}, "notes": ["The hull is built from a list of measured and predicted phases of these elements, in the same method. Most of those were relaxed by a learned potential and then loosely by DFT, which in a few left the potential's cell as it was.", "The formation energy leaves out zero-point energy, which matters with so much hydrogen, and in our tests those of compounds rich in N–H bonds lay 0.06 to 0.19 eV per atom below their measured enthalpies.", "The cohesive energy is relative to free atoms, and not to free molecules.", "An organic compound can lie far above the hull and still keep, since its bonds change only over high barriers.", "The groups are judged by their atoms' distances, and leave out bonds to metals.", "A label such as C1 counts that element's sites, in the structure's order.", "The formation energy is relative to graphite, H₂ molecules, O₂ molecules, N₂ molecules and Cl₂ molecules.", "Our list of phases has no other structure of this formula, so none was compared.", "In a crystal of molecules, the gap in r²SCAN+rVV10 was typically 35 to 45% narrower than by G₀W₀ in our tests."], "caution": "Some of these results are doubtful; see the notes after them.", "values": {"formation_energy_eV_per_atom": -0.369, "energy_above_hull_meV_per_atom": 428, "cohesive_energy_eV_per_atom": 4.02, "band_gap_eV": 5.83, "gap_is_direct": false, "least_direct_gap_eV": 5.9, "density_g_per_cm3": 1.59, "volume_Å3_per_atom": 8.67, "magnetic_order": "none", "covalent_groups_of_non_metals_per_formula_unit": {"C6H14NO2": 1, "ClO4": 1}, "dimensions_of_bonding": 0, "is_polar": true, "nearest_neighbours_Å": {"H–O": 0.99, "H–N": 1.02, "C–H": 1.09, "C–O": 1.21, "O–Cl": 1.44}, "neighbours": {"C1 and C6": "3 H at 1.09 Å and 1 C at 1.52 to 1.53 Å", "C2": "2 H at 1.10 Å (107° apart) and 2 C at 1.53 Å (C–C–C 115°)", "C3": "1 H at 1.09 Å, 1 N at 1.49 Å and 2 C at 1.51 and 1.53 Å", "C4": "1 H at 1.10 Å and 3 C (1 at 1.52 and 2 at 1.53 Å)", "C5": "2 O at 1.21 and 1.32 Å (125° apart) and 1 C at 1.51 Å", "H1, H2, H5, H6, H8, H9, H10, H11, H12 and H14": "1 C at 1.09 to 1.10 Å", "H3, H4 and H7": "1 N at 1.02 to 1.03 Å, facing 1 O at 2.04 to 2.16 Å (N–H···O 131 to 148°)", "H13": "1 O at 0.99 Å, facing 1 O at 1.72 Å (O–H···O 171°)", "O1": "1 C at 1.21 Å", "O2, O3, O5 and O6": "1 Cl at 1.44 to 1.46 Å", "O4": "1 H at 0.99 Å and 1 C at 1.32 Å", "N": "3 H (2 at 1.02 and 1 at 1.03 Å) and 1 C at 1.49 Å", "Cl": "4 O (1 at 1.44, 2 at 1.45 and 1 at 1.46 Å)"}, "lowest_mixture_of_other_formulas": [{"formula": "H2O", "space_group": "R-3", "share_of_atoms": 0.536, "formation_energy_eV_per_atom": -1.067, "structure_is_from": "the Materials Project"}, {"formula": "NH4Cl", "space_group": "P-43m", "share_of_atoms": 0.214, "formation_energy_eV_per_atom": -0.706, "structure_is_from": "the Materials Project"}, {"formula": "C", "share_of_atoms": 0.196}, {"formula": "CO2", "space_group": "Pa-3", "share_of_atoms": 0.054, "formation_energy_eV_per_atom": -1.384, "structure_is_from": "the Materials Project"}], "energy_above_that_mixture_meV_per_atom": 428}, "measured": ["Measured at 295 K: a = 5.640 Å, b = 8.768 Å, c = 10.704 Å and β = 92.49° (Acta Crystallographica C, 2007; COD 2015794). The relaxed volume is 8.2% smaller. In the measured cell, the relaxed fractional coordinates put the farthest atom 0.64 Å from its measured place. One Cl atom's 4 nearest O in the measured crystal lie at a mean of 1.40 Å, and in the relaxed one the same atoms lie at a mean of 1.45 Å. Either the calculation or the measurement may be at fault, since published coordinates are often much less sure than the cell.", "Measured: volume 9.44 Å³/atom (295 K, diffraction)."], "structure": {"cell": {"a": 5.304, "b": 8.784, "c": 10.415, "beta": 90.73}, "sites": [["C", "2a", -0.0274, 0.0334, 0.0555], ["C", "2a", -0.0006, 0.998, 0.819], ["C", "2a", 0.1528, 0.9651, 0.6986], ["C", "2a", 0.1509, 1, 0.9452], ["C", "2a", 0.211, 0.7975, 0.6841], ["C", "2a", 0.358, 0.1201, 0.9423], ["H", "2a", 0.0846, 0.611, 0.194], ["H", "2a", 0.0996, 0.6497, 0.9533], ["H", "2a", 0.0315, 0.6269, 0.4147], ["H", "2a", 0.1094, -0.0065, 0.5013], ["H", "2a", 0.0694, 1.0227, 0.148], ["H", "2a", 0.1561, 0.4161, 0.1758], ["H", "2a", 0.1611, 0.4558, 0.4282], ["H", "2a", 0.1897, 0.4572, 0.9448], ["H", "2a", 0.2375, 0.8881, 0.9612], ["H", "2a", 0.3268, 0.0307, 0.6987], ["H", "2a", 0.2789, 0.2301, 0.9136], ["H", "2a", 0.4439, 0.1333, 0.0372], ["H", "2a", 0.445, 0.6468, 0.7396], ["H", "2a", 0.5081, 0.0925, 0.8758], ["O", "2a", 0.0756, 0.711, 0.624], ["O", "2a", 0.188, 0.3207, 0.6477], ["O", "2a", 0.3959, 0.7222, 0.3526], ["O", "2a", 0.4191, 0.7583, 0.7468], ["O", "2a", 0.4992, 0.9391, 0.4778], ["O", "2a", 0.5215, 0.4566, 0.7491], ["N", "2a", 0.007, 0.0127, 0.5824], ["Cl", "2a", 0.4528, 0.3584, 0.642]], "relaxed_in": "r²SCAN+rVV10", "before_relaxation": {"source": "a measured one from the Crystallography Open Database", "space_group": "P2_1", "cell": {"a": 5.64, "b": 8.768, "c": 10.704, "beta": 92.49}, "sites": [["C", "2a", 0.0135, 0, 0.0489], ["C", "2a", 0.024, 0.9892, 0.8158], ["C", "2a", 0.1537, 0.9579, 0.6951], ["C", "2a", 0.1703, 0.9721, 0.9378], ["C", "2a", 0.2108, 0.793, 0.6808], ["C", "2a", 0.3792, 0.0826, 0.9441], ["H", "2a", 0.0381, 0.5923, 0.1883], ["H", "2a", 0.0464, 0.6025, 0.9546], ["H", "2a", 0.0621, 0.5954, 0.4019], ["H", "2a", 0.0874, 0.0081, 0.5171], ["H", "2a", 0.1056, 0.9856, 0.1255], ["H", "2a", 0.1105, 0.4205, 0.1818], ["H", "2a", 0.1155, 0.4361, 0.4279], ["H", "2a", 0.1168, 0.4295, 0.9546], ["H", "2a", 0.2319, 0.8677, 0.9431], ["H", "2a", 0.3012, 0.0171, 0.6964], ["H", "2a", 0.3219, 0.185, 0.9326], ["H", "2a", 0.4614, 0.0743, 0.0243], ["H", "2a", 0.4662, 0.6793, 0.7049], ["H", "2a", 0.4859, 0.0582, 0.8796], ["O", "2a", 0.0844, 0.7063, 0.6213], ["O", "2a", 0.2635, 0.3003, 0.6048], ["O", "2a", 0.3567, 0.7301, 0.3427], ["O", "2a", 0.409, 0.7528, 0.7401], ["O", "2a", 0.4507, 0.9507, 0.4633], ["O", "2a", 0.4759, 0.4426, 0.7446], ["N", "2a", 0.0004, 0.0041, 0.5844], ["Cl", "2a", 0.4902, 0.3555, 0.6343]]}}, "notes_on_the_results": {"notes": ["DFT reaches this structure both by itself and after a learned potential has taken the relaxation's first steps. No distortion of lower symmetry was looked for, except any that an order of spins or orbitals brings, so the crystal may be unstable against one.", "The crystal's relaxation moved far from the starting structure.", "Its volume ends 8% smaller than in the measured structure from which it began. The calculation leaves out thermal and zero-point expansion.", "The strongest bonds, judged by their lengths, form separate C₆H₁₄O₂N and ClO₄ groups, and the shortest contact between those is H–O at 1.72 Å. Between atoms other than H it is O–O at 2.70 Å.", "No moments survive from a start with parallel spins.", "The band gap is indirect, from Γ to the zone-boundary point k = (0.5, 0, 0). The least direct gap lies at Γ. Here k is in the reciprocal axes of the conventional cell."]}, "run_times": {"relaxation_and_ground_state": ["The learned potential PET-MAD, first guess at the structure, which DFT may not use (56 atoms): 38 s on 4 vCPUs (AMD EPYC).", "r²SCAN+rVV10 single point, 2 runs (56 atoms, 24 k-points, spin-polarised): 22 to 41 s each on 16 vCPUs (Intel Xeon).", "r²SCAN+rVV10 relaxation, 5 runs (56 atoms): from 13 s (16 k-points, 2 steps) to 81 s (24 k-points, 16 steps) on 16 vCPUs (Intel Xeon), summing to 3.5 min.", "r²SCAN+rVV10 single point with band energies, 2 runs (56 atoms, 24 k-points): 18 s (bands at 20 k-points) and 61 s (bands at 75 k-points) on 16 vCPUs (Intel Xeon).", "Together these used 97 vCPU-minutes."]}}